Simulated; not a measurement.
{"formula": "Mg2Pt3Ga", "space_group": "R-3m", "property": "relaxed structure and formation energy", "method": {"name": "r²SCAN", "program": "our DFT code", "known_error": "On alloys and other crystals with few anions or none in our tests, it missed measured formation enthalpies by 0.05 eV per atom and volumes by 1.5% on average. Its competing phases and elements may have used any of our builds. Put on one zero, their energies agreed within 0.13 meV per atom in nine of ten, but about one magnetic run in fifty ended in another state."}, "notes": ["A learned potential took the relaxation's first steps, and DFT finished it. No distortion of lower symmetry was looked for, except any that an order of spins or orbitals brings, so the crystal may be unstable against one.", "The values with spin–orbit coupling rest on a further run, with no atom moved. All the others leave it out. In our tests on six compounds, our DFT code and VASP differed by 0.01 eV per atom on average in the coupling's effect on the formation energy.", "The hull is built from a list of measured and predicted phases of these elements, in the same method. Most of those were relaxed by a learned potential and then loosely by DFT, which in a few left the potential's cell as it was.", "In our tests the cohesive energies of 22 transition metals missed by 0.4 eV per atom on average, and a compound carries its elements' errors in proportion.", "The states at the Fermi level are averaged over about 0.1 eV.", "The formation energy is relative to hcp Mg, fcc Pt and α-Ga.", "Our list of phases has no other structure of this formula, so none was compared."], "structure": {"cell": {"a": 5.443, "c": 11.642}, "sites": [["Mg", "6c", 0, 0, 0.3747], ["Pt", "9d", 0.5, 0, 0.5], ["Ga", "3a", 0, 0, 0]], "relaxed_in": "r²SCAN", "before_relaxation": {"source": "a calculated one from the Alexandria database", "space_group": "R-3m", "cell": {"a": 5.495, "c": 11.731}, "sites": [["Mg", "6c", 0, 0, 0.3747], ["Pt", "9d", 0.5, 0, 0.5], ["Ga", "3a", 0, 0, 0]]}}, "values": {"formation_energy_eV_per_atom": -0.811, "energy_above_hull_meV_per_atom": 46, "cohesive_energy_eV_per_atom": 4.69, "band_gap_eV": 0.0, "states_at_fermi_level_per_eV_per_atom": 0.23, "unenhanced_sommerfeld_coefficient_mJ_per_K2_per_mol_of_atoms": 0.55, "density_g_per_cm3": 11.74, "volume_Å3_per_atom": 16.59, "magnetic_order": "none", "formation_energy_with_spin_orbit_eV_per_atom": -0.785, "band_gap_with_spin_orbit_eV": 0.0, "states_at_fermi_level_with_spin_orbit_per_eV_per_atom": 0.23, "dimensions_of_bonding": 3, "is_polar": false, "nearest_neighbours_Å": {"Pt–Ga": 2.5, "Mg–Pt": 2.89}, "neighbours": {"Mg": "9 Pt (3 at 2.89 and 6 at 3.09 Å), 4 Mg (1 at 2.92 and 3 at 3.29 Å) and 3 Ga at 3.18 Å", "Pt": "2 Ga at 2.50 Å, 4 Pt at 2.72 Å and 6 Mg (2 at 2.89 and 4 at 3.09 Å) [icosahedron]", "Ga": "6 Pt at 2.50 Å and 6 Mg at 3.18 Å [distorted icosahedron]"}, "lowest_mixture_of_other_formulas": [{"formula": "Mg3Pt4Ga", "space_group": "I4/mmm", "share_of_atoms": 0.889, "formation_energy_eV_per_atom": -0.876, "structure_is_from": "Alexandria"}, {"formula": "PtGa", "space_group": "P6_3/mmc", "share_of_atoms": 0.111, "formation_energy_eV_per_atom": -0.708, "structure_is_from": "Alexandria"}], "energy_above_that_mixture_meV_per_atom": 46}, "notes_on_the_results": {"notes": ["No lower state came from starting with parallel spins."]}, "run_times": {"relaxation_and_ground_state": ["The learned potential PET-MAD, first guess at the structure, which DFT may not use (6 atoms): 15 s on 4 vCPUs (AMD EPYC).", "Our DFT code, r²SCAN single point, 5 runs (6 atoms): from 6 s (7×7×7 k-mesh, light settings) to 12 s (10×10×10 k-mesh) on 4 vCPUs (AMD EPYC), summing to 47 s.", "Our DFT code, r²SCAN relaxation (6 atoms, 500 k-points, 5 steps): 16 s on 4 vCPUs (AMD EPYC).", "Our DFT code, r²SCAN single point with band energies (6 atoms, 8×8×8 k-mesh, bands at 247 k-points): 14 s on 4 vCPUs (AMD EPYC).", "Our DFT code, r²SCAN single point with density of states (6 atoms, 6×6×6 k-mesh, 12×12×12 k-mesh for the density of states): 13 s on 4 vCPUs (AMD EPYC).", "Our DFT code, r²SCAN+SOC single point with density of states (6 atoms, 6×6×6 k-mesh, 12×12×12 k-mesh for the density of states): 15 s on 16 vCPUs (AMD EPYC).", "Together these used 11 vCPU-minutes."]}}